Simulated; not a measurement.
{"formula": "MoO3", "space_group": "P2_1/m", "property": "point defect", "of": {"defect": "F on O's site", "site": ["O", "2e", 0.5961, 0.25, 0.1778]}, "method": {"name": "DD-RSH-CAM supercell at one k-point, with the atoms relaxed from where r²SCAN+rVV10 left them after a search in PBEsol, and corrected for its size, with r²SCAN+rVV10's changes of energy in a larger supercell of 144 atoms", "program": "VASP 6.6.1, with our DFT code for the band gap and the permittivities, and pydefect 0.10.1 for the correction", "known_error": "Seventeen donors' levels were 0.19 eV from measured ones on average, but the six deeper than 0.1 eV were 0.4 off and the worst 1.7; those tests had no larger supercell and no relaxation in the hybrid."}, "notes": ["Only the nearest neighbours are listed, so longer bonds may be left out. An element's sites are numbered in the order in which the structure lists them.", "The remaining notes are on the crystal's structure and ground state.", "The gap in r²SCAN+rVV10 is typically 20 to 30% too narrow, by our tests."], "caution": "Some of these results are doubtful; see the notes after them.", "structure": {"cell": {"a": 3.906, "b": 3.677, "c": 7.076, "beta": 103.56}, "sites": [["Mo", "2e", 0.1672, 0.25, 0.2102], ["O", "2e", 0.2275, 0.25, 0.4517], ["O", "2e", 0.5961, 0.25, 0.1778], ["O", "2e", 0.9438, 0.25, 0.8674]], "relaxed_in": "r²SCAN+rVV10", "starting_structure": "a calculated one from the Materials Project"}, "values": {"host_band_gap_eV": 4.67, "stable_charges": [1, 0, -1], "transition_levels": [{"charges": "+1/0", "above_valence_band_eV": 2.85, "below_conduction_band_eV": 1.81}, {"charges": "0/-1", "above_valence_band_eV": 3.7, "below_conduction_band_eV": 0.97}], "capture_of_a_carrier": {"charge_before": 0, "captures": "hole", "zero_phonon_line_eV": 2.85, "relaxation_energy_eV": 0.76, "mean_phonon_energy_meV": 93, "huang_rhys_factor": 8.2, "classical_barrier_to_nonradiative_capture_eV": 1.43, "emission_peak_if_radiative_eV": 2.09, "emission_width_at_300_K_eV": 0.64}}, "ground_state": {"method": "r²SCAN+rVV10", "program": "our DFT code", "energy_above_hull_meV_per_atom": 24, "magnetic_order": "none"}, "notes_on_the_results": {"notes": ["Charges from +1 to −1 were calculated, in a supercell of 72 atoms whose images lie 9.6 Å apart. There, at one mean-value k-point, away from Γ, VASP relaxed 32 defect structures with PBEsol, and then, with r²SCAN+rVV10, the best at each charge that the defect held. A relaxation stops, often at its first step in the second functional, once it is predicted to gain under 4 meV more in the first or 8 meV in the second, and that gain is counted. One that runs out of steps may have up to 50 meV left. The size correction (after Kumagai and Oba) uses a static permittivity of 6 to 29 by axis. Each of three sites of O had its own search through the charges. The numbers here are for the site O2, on which the defect costs least in r²SCAN+rVV10, to within 0.05 eV, at a charge of 0.", "VASP then relaxed the perfect cell and four of the defect's structures in DD-RSH-CAM, on the same lattice but without dispersion forces. The perfect cell's atoms moved by up to 0.10 Å, which gained 1.70 eV, and the defect's structures were given the same moves beforehand. The valence-band top is the perfect cell's highest level, moved by r²SCAN's step from its k-point to the true top. The gap of 4.67 eV is DD-RSH-CAM's by our DFT code on r²SCAN's structure, plus the 0.50 eV by which relaxing widened it at the cell's k-point. DD-RSH-CAM's share of exact exchange falls from 100% at short range to 20% at long range, which is the inverse of the crystal's electronic permittivity, and is half way between at 0.3 Å. Where a band edge is made of d levels whose shell isn't full, DD-RSH-CAM's gap can be far too wide: by 1 to 3 eV in the monoxides from MnO to NiO (Liu et al., 2020, J. Phys.: Condens. Matter 32, 015502). In our tests it is 0.7 eV too wide in TiO₂, whose shell is empty, and in LiCoO₂, whose cobalt has no moment, it is 6.5 eV where HSE06 gives 4.2.", "With r²SCAN+rVV10, VASP also relaxed the states that are stable or nearly so in a larger supercell, of 144 atoms whose images lie 12.2 Å apart, and corrected them likewise. That changed their energies by −0.05 eV at +1, −0.07 eV at 0 and −0.40 eV at −1. DD-RSH-CAM wasn't run in that cell, and its energies at those charges are given the same changes.", "As the Fermi level rises through the gap, the defect's charge goes from +1 to 0, then −1. (+1/0) lies 2.85 eV above the valence-band top and 1.81 eV below the conduction-band bottom. (0/−1) lies 3.70 eV above the valence-band top and 0.97 eV below the conduction-band bottom.", "Counting from the valence-band top, the study from r²SCAN+rVV10's energies, in HSE06's gap of 3.3 eV, has (+1/0) at 2.13 eV; (0/−1) unsettled at 2.84 eV. That puts (+1/0) 1.16 eV below HSE06's conduction-band bottom. That study's energy at a charge of 0 isn't plain r²SCAN's, whose self-interaction tends to spread a carrier. The trapped electron's energy is taken from its orbital, as calculated in the same structure without that carrier. Not all of that study's levels are settled.", "At a charge of +1, it has 2 Mo at 1.95 to 2.30 Å, where O had 2 Mo at 1.70 to 2.23 Å. At a charge of 0, with one unpaired electron and 62% of the atoms' spin on one Mo, it has 2 Mo at 2.07 to 2.21 Å, where O had 2 Mo at 1.70 to 2.23 Å. At a charge of −1, it has 2 Mo at 2.13 to 2.19 Å, where O had 2 Mo at 1.70 to 2.23 Å.", "The defect's own relaxation in DD-RSH-CAM gained 0.04 eV at +1, 0.11 eV at 0 and 0.21 eV at −1. With self-interaction taken out, the study in r²SCAN traps an electron 1.16 eV from the conduction-band bottom, at a charge of 0. Methods can differ by half an eV or more on such a carrier, even on one structure.", "At a charge of 0 the defect can capture a hole from the valence-band top, which frees 2.85 eV. The atoms then move, by 2.4 amu^½ Å in mass-weighted distance, and give 0.76 eV to phonons, so the emission peaks at 2.09 eV. Of that relaxation, 0.11 eV is the correction for the cell's size, mostly for the ions' polarisation beyond it. The motion and its forces are only those within the cell. By the forces that set off that motion, the phonons' mean energy is 93 meV, and so the Huang–Rhys factor is 8.2. That makes the band 0.63 eV wide at half its height in the cold, and 0.64 eV at 300 K. The two states' parabolas cross 1.4 eV up, which is the classical barrier to capture without light. Any error in DD-RSH-CAM's gap passes into these energies. Stiff modes rule the phonons' mean energy, so the Huang–Rhys factor is a lower bound. This hybrid's light wasn't checked against measurement.", "The levels on the other sites are only for information, and are from r²SCAN+rVV10's energies in the first supercell, counted from HSE06's valence-band top. On O1 it costs 0.35 eV more in mid-gap, and has (+1/0) at 2.22 eV. On O3 it costs 0.62 eV more in mid-gap, and has (+1/0) at 2.84 eV.", "The remaining notes are on the crystal's structure and ground state.", "The crystal lies 24 meV per atom above another structure of this formula, in space group P2_1/c."]}, "run_times": {"this_property": ["Our DFT code, r²SCAN DFPT permittivity and Born charges with their ground state (8 atoms, 90 k-points, further k-points of its own for the field's response): 7 s on 16 vCPUs (AMD EPYC).", "Our DFT code, RPA@r²SCAN dielectric matrix at one q-point with its ground state (8 atoms, 9 k-points, 887 empty bands, 150 eV screening cutoff): 9 s on 4 vCPUs (AMD EPYC).", "Our DFT code, DD-RSH-CAM single point (8 atoms, 90 k-points): 23 s on 16 vCPUs (AMD EPYC).", "Our DFT code, DD-RSH-CAM's screened stand-in single point with band energies (8 atoms, 90 k-points, bands at 7 k-points): 50 s on 16 vCPUs (AMD EPYC).", "Our DFT code, r²SCAN single point, 2 runs (8 atoms): 6 s (90 k-points) and 10 s (384 k-points) on 4 vCPUs (AMD EPYC).", "Our DFT code, r²SCAN single point with band energies, 4 runs (8 atoms): from 7 s (90 k-points, bands at 32 k-points) to 10 s (192 k-points, bands at 4 k-points) on 4 vCPUs (AMD EPYC), summing to 33 s.", "Our DFT code, HSE06 single point with band energies (8 atoms, 90 k-points, bands at 7 k-points): 35 s on 16 vCPUs (AMD EPYC).", "Our DFT code, r²SCAN DFPT Γ-point phonons, permittivity and Born charges with their ground state (8 atoms, 90 k-points, further k-points of its own for the field's response): 23 s on 4 vCPUs (Intel Xeon 6975P-C).", "pydefect, finite-size charge corrections, 57 runs: 2 to 5 s each on 4 vCPUs (AMD EPYC), summing to 2.2 min.", "Its runs, timed or not, include those on the perfect crystal, and the semilocal search for the defect's structures."]}}